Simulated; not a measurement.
{"conductor": "RuAl (CsCl type)", "boundary": "Σ5 (310)[001] symmetric tilt boundary", "disorientation_deg": 36.9, "guest": "Al in place of Ru", "series": ["The resistance that guests add to the Σ5 (310)[001] symmetric tilt boundary of RuAl (CsCl type)", "The resistance that Al adds to conductors' grain boundaries"], "method": "Landauer transmission at zero bias between two semi-infinite perfect crystals, from plane-wave PAW DFT in our DFT code, in r²SCAN, PBEsol and LAK (the meta-GGA of Lebeda, Aschebrock and Kümmel), all on one structure. The junction's potential comes from a slab of 102 atoms, with about 15 Å or more of each crystal, k-points that span 38 Å or more, a Gaussian smearing of 0.1 eV and no search for lower electronic states. Each crystal's potential comes from a bulk run of its own. The plane waves fade out smoothly around 450 eV in r²SCAN, 360 eV in PBEsol and 570 eV in LAK. The conductance per area, G, is averaged over the electrons' energies at 300 K, with the atoms at rest, and is summed over 806 inequivalent k-points in r²SCAN, which the program refined. With G₁ and G₂ the perfect crystals' ballistic conductances, the specific resistance is 1/G − (1/G₁ + 1/G₂)/2, a formula that takes the arriving electrons' directions to be randomised. 1 fΩ m² is 10⁻¹⁵ Ω m². Those sizes and methods are of the cell with 3.55 guests per nm². The clean boundary has the same cutoffs, in its own repeat.", "structure_found_by": "The clean boundary is flat, ordered and at 0 K. 759 trials on interatomic potentials, ranked by the learned potential PET-MAD, proposed its forms, at the crystal's own composition. r²SCAN relaxed the best in a periodic bicrystal, whose boundaries are about 13 Å apart, and this is the lowest that ended soundly, or the simplest that ties with it. It was then set between two perfect crystals at r²SCAN's lattice, which were held at the offset of that bicrystal's grains, and r²SCAN relaxed the 18 Å between them again, in a slab with about 7 Å or more of each. At 1.18 guests per nm², a learned potential proposed the guest's sites, r²SCAN relaxed 7 of them, and the lowest sound one was taken. Each denser cell starts from that site in a smaller repeat, with no new search, so it needn't be the lowest form at its coverage, and whether it would form wasn't calculated. Every cell was relaxed as a bicrystal with guests at one of its two boundaries, whose grains could part and slide, and then between perfect crystals as the clean one was. The guests are an ordered array, and not a random one. The dilute guest had no moment over 0.1 μB, so no cell has spin.", "tests": "On 15 ordered grain boundaries in 11 conductors, 25 Å of each crystal in the slab changed the resistance by at most 0.5%. Relaxing a region about 10 Å thicker around each of those boundaries changed its resistance by at most 2%. As a second code, SIESTA with TBtrans repeated 200 of our smaller ordered boundaries in PBEsol, on the same structures and by the same formula. Of those, 95 had a guest, and 183 were drawn at random. It gave no result on 2 more. Our DFT code's whole resistance differed from SIESTA's by a median 1.3%, and by at most 20%. In seven null tests, in which the guest was the host's own atom in a shaken supercell, the resistance came within 1.5% of the clean boundary's, and our margin for a real change is twice that. Without the refined run, what the guests add in the main method moved by a median 0.2% of the clean boundary's resistance, and by at most 3%, in 51 cells of 19 cases. A null test at copper's coherent twin was then 3.6% off, so without that run the margin is 7% at a boundary that reflects under a tenth.", "lab_check": "We found no usable measurement of what a known amount of an impurity adds to a boundary's resistance. On elemental metals' clean boundaries this method missed its lab check, as in earlier studies, since real polycrystals resisted up to several times as much.", "the_dilute_site": {"about": "In r²SCAN, PBEsol and RPBE, on r²SCAN's structures, scaled to each method's lattice, at a fixed length and at 0 K. A negative energy favours the boundary over the guest's lowest such site in the bulk. That form was also relaxed in a larger cell, of 432 sites, and these energies count from there. In 20 tests, twice the area moved such an energy by about 0.04 eV on average (3 to 6% of the mean size), and by 0.2 eV at most. The lab check above isn't of these energies.", "sort": "in place of Ru", "distance_from_the_boundary's_plane_A": 0.02}, "by_coverage": [{"guests_per_nm2": 1.18, "guests'_spacing_along_their_rows_and_between_those_A": [8.9, 9.5], "doubts": ["Some of these results are doubtful; see the notes after them."], "results": {"r²SCAN": {"specific_resistance_fOhm_m2": 2.28, "conductance_per_fOhm_m2": 0.3289, "perfect_crystal's_ballistic_conductance_per_fOhm_m2": 1.31, "percent_of_channels_reflected": 74.8, "program's_estimate_of_the_k_sum's_error_in_the_conductance_percent": 0.5}, "PBEsol": {"specific_resistance_fOhm_m2": 2.14, "conductance_per_fOhm_m2": 0.3449, "perfect_crystal's_ballistic_conductance_per_fOhm_m2": 1.31, "percent_of_channels_reflected": 73.7, "program's_estimate_of_the_k_sum's_error_in_the_conductance_percent": 0.7}, "LAK": {"specific_resistance_fOhm_m2": 2.45, "conductance_per_fOhm_m2": 0.3107, "perfect_crystal's_ballistic_conductance_per_fOhm_m2": 1.3, "percent_of_channels_reflected": 76.1, "program's_estimate_of_the_k_sum's_error_in_the_conductance_percent": 0.6}}, "clean_boundary's_specific_resistance_fOhm_m2": {"r²SCAN": 2.39, "PBEsol": 2.24, "LAK": 2.57}, "added_resistance_fOhm_m2": {"r²SCAN": -0.12, "PBEsol": -0.11, "LAK": -0.12}, "added_as_percent_of_the_clean": {"r²SCAN": -5, "PBEsol": -5, "LAK": -5}, "agreement": "All 3 methods with a value have it lower the resistance, by 5%.", "in_r²SCAN": {"guest's_neighbours_within_1.25_times_its_shortest_bonds_A": {"Ru": [2.43, 2.43, 2.68, 2.68], "Al": [2.48, 2.76, 2.77, 2.82]}, "widening_over_the_clean_boundary_A": 0.02, "grains'_slide_from_the_start_A": 0.02, "largest_change_in_a_distance_under_3.5_A_from_the_start_A": 0.02, "guest's_Bader_charge_e": "left out, as the program doubted its basins"}, "notes_on_the_results": {"doubts": ["In r²SCAN and PBEsol and LAK this cell or the clean one lacks the second, refined self-consistent run, so their difference is less sure.", "In the transmission's longer slab r²SCAN leaves a force of 0.12 eV/Å on a relaxed atom."]}}, {"guests_per_nm2": 3.55, "guests'_spacing_along_their_rows_and_between_those_A": [3.0, 9.4], "doubts": ["Some of these results are doubtful; see the notes after them."], "results": {"r²SCAN": {"specific_resistance_fOhm_m2": 2.3, "conductance_per_fOhm_m2": 0.3262, "perfect_crystal's_ballistic_conductance_per_fOhm_m2": 1.31, "percent_of_channels_reflected": 75.0, "program's_estimate_of_the_k_sum's_error_in_the_conductance_percent": 0.8}, "PBEsol": {"specific_resistance_fOhm_m2": 2.17, "conductance_per_fOhm_m2": 0.3406, "perfect_crystal's_ballistic_conductance_per_fOhm_m2": 1.31, "percent_of_channels_reflected": 74.1, "program's_estimate_of_the_k_sum's_error_in_the_conductance_percent": 0.8}, "LAK": {"specific_resistance_fOhm_m2": 2.46, "conductance_per_fOhm_m2": 0.3099, "perfect_crystal's_ballistic_conductance_per_fOhm_m2": 1.3, "percent_of_channels_reflected": 76.2, "program's_estimate_of_the_k_sum's_error_in_the_conductance_percent": 0.8}}, "clean_boundary's_specific_resistance_fOhm_m2": {"r²SCAN": 2.39, "PBEsol": 2.24, "LAK": 2.57}, "added_resistance_fOhm_m2": {"r²SCAN": -0.09, "PBEsol": -0.07, "LAK": -0.11}, "added_as_percent_of_the_clean": {"r²SCAN": -4, "PBEsol": -3, "LAK": -4}, "agreement": "All 3 methods with a value have it lower the resistance, by 3% to 4%.", "in_r²SCAN": {"guest's_neighbours_within_1.25_times_its_shortest_bonds_A": {"Ru": [2.45, 2.45, 2.68, 2.68], "Al": [2.61, 2.7, 2.77, 2.84, 2.98, 2.98]}, "widening_over_the_clean_boundary_A": 0.06, "grains'_slide_from_the_start_A": 0.2, "largest_change_in_a_distance_under_3.5_A_from_the_start_A": 0.33, "guest's_Bader_charge_e": "left out, as the program doubted its basins"}, "notes_on_the_results": {"doubts": ["In r²SCAN and PBEsol and LAK this cell or the clean one lacks the second, refined self-consistent run, so their difference is less sure.", "In the transmission's longer slab r²SCAN leaves a force of 0.11 eV/Å on a relaxed atom."]}}], "the_boundary": {"about": "In r²SCAN, for the clean boundary in the periodic bicrystal. A bond joins unlike atoms within 3.23 Å. An atom is disturbed if its neighbours lie, as a root mean square, over a tenth of the shortest bond from their places in either grain.", "lattice_constants_A": [2.983, 2.983, 2.983], "energy_J_m2": 1.424, "excess_volume_A3_per_A2": 0.25, "repeat's_area_A2": 28.1, "the_boundary's_plane_is": "no mirror or glide plane", "disturbed_atoms_per_nm2": 42.6, "net_bonds_missing_per_nm2": 21.3, "shortest_distances_A": {"bicrystal": {"Al–Al": 2.65, "Al–Ru": 2.41, "Ru–Ru": 2.57}, "bulk": {"Al–Al": 2.98, "Al–Ru": 2.58, "Ru–Ru": 2.98}}}, "structure_at_3.55_guests_per_nm2": {"guest's_place_among_the_atoms_between_counted_from_0": 19, "repeat_in_the_plane_A": [[2.983, 0.0, 0.0], [0.0, 9.4332, 0.0]], "lower_crystal": {"fills_the_heights_below_A": 3.126, "vectors_A": [[2.983, 0.0, 0.0], [0.0, 9.4332, 0.0], [0.0, -2.83, 0.9433]], "atoms_A": [["Ru", -1.49, 6.69, 4.541], ["Al", 0.001, 5.746, 6.428]]}, "atoms_between_A": [["Al", 0.001, 4.799, 3.599], ["Ru", 1.493, 0.083, 3.597], ["Al", 0.001, 1.972, 4.538], ["Ru", 1.493, 6.694, 4.526], ["Al", 0.001, 8.57, 5.503], ["Ru", 1.493, 3.859, 5.488], ["Al", 0.001, 5.768, 6.396], ["Ru", 1.493, 1.034, 6.424], ["Al", 0.001, 2.906, 7.376], ["Ru", 1.493, 7.617, 7.398], ["Ru", 1.493, 4.83, 8.273], ["Al", 0.001, 0.084, 8.294], ["Ru", 1.493, 1.975, 9.31], ["Al", 0.001, 6.607, 9.327], ["Al", 0.001, 3.917, 10.01], ["Ru", 1.493, 8.496, 10.195], ["Al", 0.001, 0.86, 11.003], ["Ru", 1.493, 5.526, 11.411], ["Al", 0.002, 7.683, 11.956], ["Al", 0.0, 2.976, 12.536], ["Ru", 1.492, 0.822, 13.085], ["Al", 0.001, 5.58, 13.494], ["Ru", 1.492, 3.786, 14.3], ["Al", 0.0, 8.642, 14.48], ["Al", 0.0, 1.899, 15.167], ["Ru", 1.492, 6.7, 15.183], ["Al", 0.0, 4.81, 16.201], ["Ru", 1.492, 0.121, 16.22], ["Ru", 1.492, 2.91, 17.096], ["Al", 0.0, 7.632, 17.117], ["Ru", 1.492, 5.76, 18.07], ["Al", 0.0, 1.061, 18.098], ["Al", 0.0, 3.863, 18.991], ["Ru", 1.492, 8.585, 19.005], ["Al", 0.0, 6.699, 19.956], ["Ru", 1.492, 1.988, 19.968], ["Al", 0.0, 0.094, 20.895], ["Ru", 1.491, 4.811, 20.897]], "upper_crystal": {"fills_the_heights_above_A": 21.367, "vectors_A": [[-2.983, 0.0, 0.0], [0.0, -9.4332, 0.0], [0.0, 2.83, 0.9433]], "atoms_A": [["Ru", 1.491, 2.929, 17.122], ["Al", 0.0, 3.872, 19.009]]}}, "run_times": ["r²SCAN relaxation between two leads, in our DFT code (66 atoms): 15 s on one H200.", "r²SCAN relaxation of a bicrystal and its third vector, in our DFT code (156 atoms): 75 s on 32 vCPUs (AMD EPYC).", "r²SCAN relaxation of a bicrystal and its third vector, in our DFT code (156 atoms): 15 s on one H200.", "r²SCAN relaxation between two leads, in our DFT code, 2 runs (66 to 198 atoms): 65 to 506 s each on 32 vCPUs (Intel Xeon).", "r²SCAN transmission in our DFT code, 2 runs (102 to 306 atoms): 42 to 274 s each on one H100.", "PBEsol transmission in our DFT code (306 atoms): 235 s on one H100.", "LAK transmission in our DFT code (306 atoms): 337 s on one H100.", "PBEsol transmission in our DFT code, 2 runs (102 atoms): 696 to 1,414 s each on 32 vCPUs (Intel Xeon).", "LAK transmission in our DFT code, 2 runs (102 atoms): 1,058 to 1,128 s each on 32 vCPUs (Intel Xeon).", "r²SCAN relaxation of a bicrystal and its third vector, in our DFT code, 2 runs (52 atoms): 48 to 50 s each on 16 vCPUs (AMD EPYC).", "r²SCAN transmission in our DFT code (102 atoms): 996 s on 32 vCPUs (Intel Xeon)."]}